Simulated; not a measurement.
{"formula": "KMn2Cl6", "space_group": "C2/m", "property": "effective masses", "method": {"name": "r²SCAN+U+rVV10 without spin–orbit coupling or phonons, as the bare bands' conductivity masses, averaged over each edge's carriers at 300 K", "program": "The DFT code and BoltzTraP2 26.3.1"}, "notes": ["A carrier's mass is the harmonic mean over directions.", "The distance to the next band is the least at one k-point, among the states within 0.1 eV of the edge.", "A density-of-states mass is that of one band with both spins which would hold as many carriers.", "The moments are held in their order, which a real crystal may have lost at 300 K. Another order, even of nearly the same energy, can halve or double a heavy mass.", "These masses can depend strongly on the U, and with the same U two codes differed by a quarter in one of our tests. Real carriers in such a crystal may hop as small polarons, which are left out.", "Coordinates of k are in the reciprocal axes of the conventional cell.", "The remaining notes are on the crystal's structure and ground state.", "In our tests on five chlorides and bromides, the gap in r²SCAN with a U was up to 1.5 eV too narrow.", "r²SCAN+U+rVV10 can choose the wrong magnetic order, or give one to a crystal that really has none."], "caution": "Some of these results are doubtful; see the notes after them.", "values": {"electron_mass_mₑ": 5.9, "electron_masses_by_direction_mₑ": {"along b": 3.4, "at 4° from the normal to the bc plane": 6.4, "at 4° from c": 17}, "electron_density_of_states_mass_mₑ": 5.1, "effective_density_of_conduction_states_at_300_K_per_cm3": 2.9e+20, "conduction_bottom_at": "near k = (0, 0.68, 0.5)", "distance_to_the_next_conduction_band_of_its_spin_eV": "over 5", "distance_to_the_conduction_bottom_of_the_other_spin_eV": 3.55, "hole_mass_mₑ": 13, "hole_masses_by_direction_mₑ": {"along b": 8.8, "at 7° from [101]": 12, "at 8° from [10−1]": 36}, "hole_density_of_states_mass_mₑ": 9.8, "effective_density_of_valence_states_at_300_K_per_cm3": 7.7e+20, "valence_top_at": "near k = (0.15, 0, 0.35)", "distance_to_the_next_valence_band_of_its_spin_eV": 0.1, "distance_to_the_valence_top_of_the_other_spin_eV": 1.09}, "structure": {"cell": {"a": 6.601, "b": 10.776, "c": 6.721, "beta": 92.99}, "sites": [["K", "2a", 0, 0, 0], ["Mn", "4h", 0, 0.3277, 0.5], ["Cl", "4i", 0.374, 0, 0.294], ["Cl", "8j", 0.1854, 0.186, 0.7123]], "relaxed_in": "r²SCAN+U+rVV10 (U = 1.7 eV on Mn)", "starting_structure": "a calculated one from the Alexandria database"}, "ground_state": {"method": "r²SCAN+U+rVV10", "program": "dft", "energy_above_hull_meV_per_atom": 32, "magnetic_order": "ferromagnetic", "kind_of_order_is_decided_in_this_method": false}, "notes_on_the_results": {"notes": ["Electrons, whose edge lies at a point near k = (0, 0.68, 0.5): 3.39 mₑ along b, 6.37 at 4° from the normal to the bc plane and 17.4 at 4° from c, with a harmonic mean of 5.89. Their density-of-states mass, that of one band with both spins which would hold as many carriers as all their valleys do, is 5.07 mₑ. At the edge's own wavevector, the next band of its spin lies 6.54 eV higher. Among the states within 0.1 eV of the edge, that vertical distance falls to about 5.10 eV. The other spin's edge lies about 3.55 eV higher.", "HSE06 puts the valence top at zone-boundary point k = (0, 0, 0.5), so the holes' masses may differ from these.", "The gap of these bands, 0.21 eV, is well under HSE06's, 0.60, so their edges may be other states than the real ones, or have other shapes.", "The real crystal may be a metal, without these band edges.", "The remaining notes are on the crystal's structure and ground state.", "The crystal's relaxation began in space group P-31m with 9 atoms in the primitive cell, and didn't keep that symmetry.", "The magnetic order is undecided, since an order that lay near or below parallel spins in rougher runs has no final run on this structure."], "on_the_method": {"known_error": "We have no test on magnets or on bands as narrow as its electrons' and holes', whose masses depend strongly on the functional and the U, and whose real carriers often hop as small polarons."}}, "run_times": {"this_property": ["r²SCAN+U+rVV10 single point with band energies, 6 runs (9 atoms, 180 k-points, spin-polarised): from 14 s (bands at 72 k-points) to 44 s (bands at 320 k-points) on 16 vCPUs (Intel Xeon), summing to 2.5 min.", "BoltzTraP2, band interpolation and Boltzmann transport (9 atoms, 4 bands, 391 irreducible k-points): 6 s on 4 vCPUs (Intel Xeon).", "Together these used 41 vCPU-minutes."]}}